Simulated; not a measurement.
{"formula": "CaLaMnNbO6", "space_group": "Pc", "property": "altermagnetism and spin splitting", "method": {"name": "r²SCAN+U (U = 1.7 eV on Mn)", "program": "dft", "known_error": "Its classing of a given order agreed with a second analysis for all 137 antiferromagnets in our tests, so it is as sure as the calculated order and structure."}, "notes": ["The remaining notes are on the crystal's structure and ground state.", "In our tests on oxides of divalent Mn or Ni, the gap in r²SCAN with a U was mostly too narrow, by up to 1.8 eV.", "r²SCAN+U can choose the wrong magnetic order, or give one to a crystal that really has none."], "caution": "The crystal's structure or ground state is in some doubt; see the notes after the results.", "structure": {"cell": {"a": 6.045, "b": 6.23, "c": 9.45, "beta": 129.16}, "sites": [["Ca", "2a", 0, 0.1552, 0], ["La", "2a", 0.4985, 0.1495, 0.4985], ["Mn", "2a", 0.2357, 0.3102, 0.7517], ["Nb", "2a", 0.8103, 0.3007, 0.2485], ["O", "2a", 0.0195, 0.0548, 0.7564], ["O", "2a", 0.1034, 0.2274, 0.5031], ["O", "2a", 0.1359, 0.3812, 0.2483], ["O", "2a", 0.5413, 0.1103, 0.2378], ["O", "2a", 0.6109, 0.2273, 0.9927], ["O", "2a", 0.6988, 0.424, 0.7496]], "relaxed_in": "r²SCAN+U (U = 1.7 eV on Mn)", "starting_structure": "a calculated one from the Alexandria database"}, "values": {"is_altermagnet": false, "largest_spin_moment_within_a_sphere_μB": 3.98, "best_other_order_less_best_altermagnet_meV_per_magnetic_atom": -1.2}, "ground_state": {"method": "r²SCAN+U", "program": "dft", "energy_above_hull_meV_per_atom": 50, "magnetic_order": "antiferromagnetic"}, "notes_on_the_results": {"notes": ["In the calculated order, spins are parallel out to 5.28 Å, and opposed in all of the Mn–Mn pairs at 5.33 Å and in all at 6.05 Å. The real crystal's pattern can be another.", "It isn't an altermagnet, since a translation takes one spin's atoms to the other's, which makes the two spins' bands the same at every k-point. Of the orders that were searched, the best altermagnet lies 1.2 meV per Mn higher. That compares the best order of each sort on the structure and k-points of the search's rougher runs, and so leaves out what each gains by relaxing.", "The remaining notes are on the crystal's structure and ground state.", "The crystal lies 50 meV per atom above another structure of this formula, one from the Materials Project in space group Pc too but with its atoms arranged differently."]}}